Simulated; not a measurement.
{"formula": "Sr4GaSb4", "space_group": "P4_2/nmc", "property": "band gap", "method": {"name": "HSE06, without phonons or spin–orbit coupling, but for the values that name the coupling", "program": "dft", "known_error": "In our tests HSE06 closed several narrow gaps, of up to 0.3 eV, and an optical one of 0.75 eV. A zero can also be false where the real crystal has a lower symmetry."}, "structure": {"origin_choice": 2, "cell": {"a": 9.503, "c": 6.862}, "sites": [["Sr", "8g", 0.25, 0.0129, 0.5497], ["Ga", "2a", 0.75, 0.25, 0.75], ["Sb", "8g", 0.25, 0.5123, 0.0375]], "relaxed_in": "r²SCAN+rVV10", "starting_structure": "a calculated one from the Alexandria database"}, "values": {"band_gap_eV": 0.0, "band_gap_with_spin_orbit_eV": 0.0}, "ground_state": {"method": "r²SCAN+rVV10", "program": "dft", "energy_above_hull_meV_per_atom": 44, "band_gap_eV": 0.0, "band_gap_with_spin_orbit_eV": 0.0, "magnetic_order": "none"}, "notes_on_the_results": {"notes": ["When HSE06 is made self-consistent with spin–orbit coupling, there is still no gap."]}, "run_times": {"this_property": ["HSE06 single point with band energies (18 atoms, 36 k-points, bands at 6 k-points): 26 s on 32 vCPUs (AMD EPYC).", "r²SCAN+SOC single point with band energies (18 atoms, 54 k-points, with a search for the band edges over many further k-points): 60 s on 16 vCPUs (Intel Xeon).", "HSE06+SOC single point with band energies (18 atoms, 36 k-points, bands at 3 k-points): 28 min on 8 vCPUs (Intel Xeon).", "r²SCAN single point (18 atoms, 16 k-points): 17 s on 4 vCPUs (Intel Xeon).", "r²SCAN single point (18 atoms, 144 k-points): 20 s on 16 vCPUs (Intel Xeon).", "r²SCAN single point with band energies (18 atoms, 72 k-points, bands at 66 k-points): 30 s on 16 vCPUs (Intel Xeon).", "Together these used 4.5 vCPU-hours."]}}